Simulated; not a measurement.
{"formula": "BaLaNpO6", "space_group": "P-31c", "property": "band gap", "method": {"name": "HSE06, without phonons or spin–orbit coupling, but for the values that name the coupling", "program": "dft", "known_error": "In our three tests on gaps that end in an empty f level, HSE06 without spin–orbit coupling lay 0 to 1.1 eV above the measured optical gap."}, "notes": ["The change that spin–orbit coupling makes to the gap is from HSE06 made self-consistent with it."], "structure": {"cell": {"a": 6.127, "c": 10.196}, "sites": [["Ba", "2b", 0, 0, 0], ["La", "2c", "1/3", "2/3", 0.25], ["Np", "2d", "2/3", "1/3", 0.25], ["O", "12i", 0.0468, 0.3969, 0.6447]], "relaxed_in": "r²SCAN", "starting_structure": "a calculated one from the Alexandria database"}, "values": {"band_gap_eV": 3.16, "gap_type": "indirect, but nearly direct", "valence_top_at": "M", "conduction_bottom_at": "Γ", "least_direct_gap_eV": 3.17, "least_direct_gap_at": "M", "band_gap_with_spin_orbit_eV": 2.81, "least_direct_gap_with_spin_orbit_eV": 2.83}, "ground_state": {"method": "r²SCAN", "program": "dft", "energy_above_hull_meV_per_atom": 102, "band_gap_eV": 1.46, "band_gap_with_spin_orbit_eV": 1.16, "magnetic_order": "none"}, "run_times": {"this_property": ["HSE06 single point with band energies, 2 runs (18 atoms): 40 s (18 k-points, bands at 1 k-point) and 76 s (48 k-points, bands at 2 k-points) on 16 vCPUs (AMD EPYC).", "HSE06+SOC single point with band energies (18 atoms, 18 k-points, bands at 1 k-point): 5.3 min on 32 vCPUs (Intel Xeon).", "Together these used 3.4 vCPU-hours."]}}